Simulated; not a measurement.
{"formula": "K2AgFeF6", "space_group": "R-3", "property": "effective masses", "method": {"name": "r²SCAN+U without spin–orbit coupling or phonons, as the bare bands' conductivity masses, averaged over each edge's carriers at 300 K", "program": "The DFT code and BoltzTraP2 26.3.1"}, "notes": ["A carrier's mass is the harmonic mean over directions.", "The distance to the next band is the least at one k-point, among the states within 0.1 eV of the edge.", "The masses are averaged over magnetic domains.", "The moments are held in their order, which a real crystal may have lost at 300 K. Another order, even of nearly the same energy, can halve or double a heavy mass.", "Values are capped at 50 mₑ. A heavier mass is only rough, and the interpolation's noise can make it far too light.", "These masses can depend strongly on the U, and with the same U two codes differed by a quarter in one of our tests. Real carriers in such a crystal may hop as small polarons, which are left out.", "The remaining notes are on the crystal's structure and ground state.", "In our tests on five chlorides and bromides, the gap in r²SCAN with a U was up to 1.5 eV too narrow. We have tested no fluoride, whose gap may be several eV too narrow.", "r²SCAN+U can choose the wrong magnetic order, or give one to a crystal that really has none."], "caution": "Some of these results are doubtful; see the notes after them.", "structure": {"cell": {"a": 6.124, "c": 14.259}, "sites": [["K", "6c", 0, 0, 0.2525], ["Ag", "3a", 0, 0, 0], ["Fe", "3b", 0, 0, 0.5], ["F", "18f", 0.0435, 0.455, 0.2449]], "relaxed_in": "r²SCAN+U (U = 2.5 eV on Fe)", "starting_structure": "a calculated one from the Open Quantum Materials Database"}, "values": {"electron_mass_mₑ": "over 50", "electron_masses_by_direction_mₑ": {"in the ab plane": "over 50", "along c": "over 50"}, "electron_density_of_states_mass_mₑ": 45, "effective_density_of_conduction_states_at_300_K_per_cm3": 7.6e+21, "distance_to_the_next_conduction_band_of_its_spin_eV": 0.0, "hole_mass_mₑ": 2.0, "hole_masses_by_direction_mₑ": {"in the ab plane": 2.0, "along c": 2.2}, "hole_density_of_states_mass_mₑ": 3.5, "effective_density_of_valence_states_at_300_K_per_cm3": 1.6e+20, "distance_to_the_next_valence_band_of_its_spin_eV": 0.18}, "ground_state": {"method": "r²SCAN+U", "program": "dft", "energy_above_hull_meV_per_atom": 6, "magnetic_order": "antiferromagnetic"}, "notes_on_the_results": {"notes": ["Electrons: 270 mₑ in the ab plane and 300 along c, with a harmonic mean of 280. Their density-of-states mass, with all bands and valleys, is 45.3 mₑ. At the edge's own wavevector, the next band of its spin lies 0.02 eV higher. Among the states within 0.1 eV of the edge, that vertical distance falls to zero.", "The magnetic cell is twice as large as the crystal's primitive cell. That folds the bands, so the next band can be the same one, brought from another wavevector."], "on_the_method": {"known_error": "We have no test on magnets or on bands as narrow as its electrons', whose masses depend strongly on the functional and the U, and whose real carriers often hop as small polarons."}}, "run_times": {"this_property": ["r²SCAN+U single point with band energies, 6 runs (20 atoms, 162 k-points, spin-polarised): from 27 s (bands at 1 k-point) to 2.1 min (bands at 320 k-points) on 16 vCPUs, summing to 6.9 min.", "BoltzTraP2, band interpolation and Boltzmann transport (20 atoms, 14 bands, 615 irreducible k-points): 9 s on 4 vCPUs (AMD EPYC).", "Together these used 1.9 vCPU-hours."]}}